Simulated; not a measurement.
{"formula": "SrPt4Si4", "space_group": "I422", "property": "relaxed structure and formation energy", "method": {"name": "r²SCAN", "program": "our DFT code", "known_error": "On alloys and other crystals with few anions or none in our tests, it missed measured formation enthalpies by 0.05 eV per atom and volumes by 1.5% on average. Its competing phases and elements may have used any of our builds. Put on one zero, their energies agreed within 0.13 meV per atom in nine of ten, but about one magnetic run in fifty ended in another state."}, "notes": ["DFT took every step of the relaxation. No distortion of lower symmetry was looked for, except any that an order of spins or orbitals brings, so the crystal may be unstable against one.", "The values with spin–orbit coupling rest on a further run, with no atom moved. All the others leave it out. In our tests on six compounds, our DFT code and VASP differed by 0.01 eV per atom on average in the coupling's effect on the formation energy.", "The hull is built from a list of measured and predicted phases of these elements, in the same method. Most of those were relaxed by a learned potential and then loosely by DFT, which in a few left the potential's cell as it was.", "In our tests the cohesive energies of 22 transition metals missed by 0.4 eV per atom on average, and a compound carries its elements' errors in proportion.", "The states at the Fermi level are averaged over about 0.1 eV.", "The formation energy is relative to fcc Sr (ferromagnetic in r²SCAN, unlike the real metal; the moments lower that metal by about 8 meV per Sr atom), fcc Pt and diamond Si."], "structure": {"cell": {"a": 8.38, "c": 4.651}, "sites": [["Sr", "2a", 0, 0, 0], ["Pt", "8j", 0.1744, 0.6744, 0.25], ["Si", "8j", 0.385, 0.885, 0.25]], "relaxed_in": "r²SCAN", "before_relaxation": {"source": "a calculated one from the Open Quantum Materials Database", "space_group": "I4", "cell": {"a": 8.431, "c": 4.692}, "sites": [["Sr", "2a", 0, 0, 0], ["Pt", "8c", 0.172, 0.3228, 0.7045], ["Si", "8c", 0.1151, 0.6156, 0.7045]]}}, "values": {"formation_energy_eV_per_atom": -0.874, "energy_above_hull_meV_per_atom": 0, "cohesive_energy_eV_per_atom": 5.67, "band_gap_eV": 0.0, "states_at_fermi_level_per_eV_per_atom": 0.14, "unenhanced_sommerfeld_coefficient_mJ_per_K2_per_mol_of_atoms": 0.33, "density_g_per_cm3": 9.97, "volume_Å3_per_atom": 18.14, "magnetic_order": "none", "formation_energy_with_spin_orbit_eV_per_atom": -0.85, "band_gap_with_spin_orbit_eV": 0.0, "states_at_fermi_level_with_spin_orbit_per_eV_per_atom": 0.14, "dimensions_of_bonding": 3, "is_polar": false, "nearest_neighbours_Å": {"Pt–Si": 2.43, "Sr–Pt": 3.31}, "neighbours": {"Sr": "8 Pt at 3.31 Å and 8 Si at 3.56 Å", "Pt": "5 Si (2 at 2.43, 2 at 2.48 and 1 at 2.50 Å), 2 Pt at 2.94 Å and 2 Sr at 3.31 Å", "Si": "5 Pt (2 at 2.43, 2 at 2.48 and 1 at 2.50 Å), 5 Si (1 at 2.73 and 4 at 3.02 Å) and 2 Sr at 3.56 Å"}, "lowest_mixture_of_other_formulas": [{"formula": "SrPt2Si2", "space_group": "C2/c", "share_of_atoms": 0.556, "formation_energy_eV_per_atom": -1.004, "structure_is_from": "our own calculations"}, {"formula": "PtSi", "space_group": "Pnma", "share_of_atoms": 0.444, "formation_energy_eV_per_atom": -0.69, "structure_is_from": "the Materials Project"}], "energy_above_that_mixture_meV_per_atom": -10}, "notes_on_the_results": {"notes": ["The crystal's relaxation began in space group I4 with 9 atoms in the primitive cell, and ended within 0.03 Å of the higher symmetry of space group I422.", "Another structure of this formula, one from OQMD in space group I4, is level with the crystal, and has nearly the same volume.", "No lower state came from starting with parallel spins.", "Its electrons could fill whole bands, but these overlap the next by at least 0.81 eV."]}, "run_times": {"relaxation_and_ground_state": ["The learned potential PET-MAD, first guess at the structure, which DFT may not use (9 atoms): 11 s on 4 vCPUs (Intel Xeon).", "Our DFT code, r²SCAN single point, 8 runs (9 atoms): from 6 s (180 k-points, light settings) to 38 s (180 k-points, spin-polarised, light settings) on 4 vCPUs, summing to 1.9 min.", "Our DFT code, r²SCAN relaxation (9 atoms, 256 k-points, 8 steps): 12 s on 16 vCPUs (AMD EPYC).", "Our DFT code, r²SCAN relaxation, 5 runs (9 atoms): from 13 s (96 k-points, 4 steps) to 32 s (648 k-points, 3 steps) on 4 vCPUs, summing to 1.9 min.", "Our DFT code, r²SCAN single point with band energies (9 atoms, 320 k-points, bands at 194 k-points): 32 s on 4 vCPUs (AMD EPYC 9R45).", "Our DFT code, r²SCAN single point with density of states (9 atoms, 192 k-points, 1,536-point k-mesh for the density of states): 21 s on 4 vCPUs (Intel Xeon 6975P-C).", "Our DFT code, r²SCAN+SOC single point with density of states (9 atoms, 192 k-points, 1,536-point k-mesh for the density of states): 2.6 min on 4 vCPUs (Intel Xeon Platinum 8259CL).", "Together these used 33 vCPU-minutes."]}}